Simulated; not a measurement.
{"formula": "LiFe6Ge4", "space_group": "R-3m", "property": "magnetocrystalline anisotropy and orbital moments", "method": {"name": "r²SCAN with spin–orbit coupling, in the projected form, by second variation, summed by tetrahedra, without the spins' canting", "program": "dft", "known_error": "On 20 ferromagnetic metals in our tests, given their measured structures and orders, it had the measured easy direction for 16 and the anisotropy constant within a factor of two for 10, but another order can reverse its sign. r²SCAN has no unique form for spins that can tilt. On 60 random magnets with small cells, in the DFT code but with smearing, older PAW data and coarser k-meshes, the spin–orbit part in its multicollinear form, which we trust less, differed from the projected form's by a median of 21%, and had the other sign for 6."}, "notes": ["The anisotropy is for 0 K, and includes the dipolar energy. We haven't tested the orbital moments against measurements.", "An element's sites are numbered as they come in the structure.", "The remaining notes are on the crystal's structure and ground state.", "r²SCAN can give a metal moments that are too large, or that the real one lacks, and can choose the wrong order."], "values": {"anisotropy_constant_MJ_per_m3": 0.17, "anisotropy_energy_meV_per_magnetic_atom": 0.025, "easy_axis": "c", "direction_is_clear_of_the_k_point_error": true, "orbital_moments_μB": {"spins along c": {"Fe": 0.058}, "spins along a": {"Fe": 0.054}}}, "structure": {"cell": {"a": 5.043, "c": 19.687}, "sites": [["Li", "3a", 0, 0, 0], ["Fe", "18h", 0.1698, 0.8302, 0.2298], ["Ge", "6c", 0, 0, 0.1269], ["Ge", "6c", 0, 0, 0.3328]], "relaxed_in": "r²SCAN", "starting_structure": "a measured one from the Crystallography Open Database"}, "ground_state": {"method": "r²SCAN", "program": "dft", "energy_above_hull_meV_per_atom": 0, "magnetic_order": "antiferromagnetic"}, "notes_on_the_results": {"notes": ["In the calculated order, spins are parallel out to 3.85 Å, and opposed in all of the Fe–Fe pairs at 4.08 Å and in none at 4.37 Å. The real crystal's pattern can be another.", "Spin–orbit coupling is added to the collinear state by second variation. In r²SCAN the spin moments within atomic spheres are Fe ±2.58, Ge1 ±0.12 μB.", "The easy axis is c. Spins at right angles to it, along a, cost 0.0251 meV per magnetic atom more, so K = 0.167 MJ/m³, to within about 0.022 from the k-points and how they are summed.", "In meV per magnetic atom, the energy along a less that along c is made of +0.142 from spin–orbit coupling in second variation with smearing, +0.003 from removing the smearing and −0.120 from the dipolar fields between the atoms (without a sample's shape). Half the change in each element's spin–orbit energy is Li +0.000, Fe +0.184, Ge −0.044. That splits what two elements cause together equally between them, and would add up to the first part if second order were exact.", "Orbital moments are means over a site's atoms, projected on orthogonalised (Löwdin) atomic orbitals, in second variation, and positive where parallel to the atom's spin.", "The dipolar part is summed over the spin density of the run without spin–orbit coupling. It leaves out each atom's field on itself, taking an atom to be all the points that lie nearest to it.", "In its projected form, r²SCAN sees the spin density only along the direction that is being tested, so a tilt of the spins away from that direction has no exchange field. Symmetry lets the spins cant when they lie along some of these directions. The projected form leaves out the energy of that canting, which can exceed the whole anisotropy, and reverse its sign.", "The finest k-mesh has 1,352 points. The directions' energies are summed on it by tetrahedra, which have no smearing but converge more slowly with the k-mesh. The density, the spin and orbital moments and the elements' shares have a Gaussian smearing of 0.1 eV. The PAW data and the cutoff, of 561 eV, are the defaults of the DFT code."]}, "run_times": {"this_property": ["r²SCAN single point (22 atoms, 169 k-points, spin-polarised): 39 s on 8 vCPUs (Intel Xeon).", "NumPy and SciPy, dipolar sum over the spin density: 13 s on 8 vCPUs (Intel Xeon).", "r²SCAN single point with force-theorem magnetic anisotropy, continued from the converged state, 2 runs (22 atoms, 169 k-points, spin-polarised): 1.9 min and 6.9 min (1,352-point k-mesh for the non-self-consistent bands) on 8 vCPUs (Intel Xeon).", "Together these used 77 vCPU-minutes."]}}